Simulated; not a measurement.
{"formula": "Tl3Mg2PaS6", "space_group": "C2/m", "property": "orbital make-up of the electronic states", "method": {"name": "r²SCAN, with Löwdin's projections of the states", "program": "our DFT code", "known_error": "In our tests on 61 crystals, our DFT code and VASP agreed within 0.05 eV on a centre and 1 point on a share nine times in ten, but another choice of orbitals often changes a share by 10 to 60% of itself, and typically moves a centre by 0.1 eV, or by 0.3 for an early metal's d and 0.7 for a metal's p."}, "notes": ["Our DFT code projects the states on free atoms' orbitals, made orthogonal by Löwdin's method, and our own script averages over energy, so counts and shares are approximate.", "A shell's centre is the mean energy of the middle 80% of its filled states, over all its element's atoms, and its marks are the means around their 10% and 90% points. Its count includes its share of the bonds, so a formally empty shell has one too.", "Energies are from the valence-band top, and states are counted down to −12 eV, or −17 for Tl 6s, Tl 6p, Pa 6d and S 3p. A shell may have gaps between its marks, so its centre is a mean and needn't be a level. Weight in a distant band can pull a mark far out, and the centre too.", "In reality the 5f states of Pa are much changed by spin–orbit coupling and by correlation, which are left out, so their figures are only a rough guide.", "The shares of the highest filled and the lowest empty state are means over any states that are degenerate with them. Those within 0.3 eV can differ, since a flatter band nearby can outweigh that state.", "The rest of the states lies in shells that aren't named, such as most elements' outer s, or in no orbital, as between the atoms. Most metals' empty p shells aren't projected on, so their neighbours' counts and shares take in part of that weight.", "The d shell of Pa is wide enough to take in part of the neighbours' states, so its weight in the filled states can be too high.", "These states are calculated without spin–orbit coupling, which would split Tl 6p.", "The remaining notes are on the crystal's structure and ground state.", "Few compounds of Pa have been made, so a missing competing phase is likelier than usual.", "The gap in r²SCAN is typically 20 to 30% too narrow, by our tests.", "With spin–orbit coupling a gap in r²SCAN is usually too narrow, so it needn't be nearer the real one than the gap without."], "values": {"filled_shells": {"Tl 6s": {"electrons_per_atom": 1.8, "centre_eV": -4.15, "lower_mark_eV": -5.9, "upper_mark_eV": -0.7}, "Tl 6p": {"electrons_per_atom": 0.9, "centre_eV": null, "lower_mark_eV": null, "upper_mark_eV": -1.3}, "Pa 6d": {"electrons_per_atom": 2.8, "centre_eV": null, "lower_mark_eV": null, "upper_mark_eV": -1.5}, "Pa 5f": {"electrons_per_atom": 1.7, "centre_eV": -1.32, "lower_mark_eV": -3.9, "upper_mark_eV": -0.5}, "S 3p": {"electrons_per_atom": 4.8, "centre_eV": -1.98, "lower_mark_eV": -3.9, "upper_mark_eV": -0.8}}, "shares_within_0.3_eV_of_the_valence_band_top_percent": {"S 3p": 61, "Pa 5f": 17, "Tl 6s": 17, "Pa 6d": 2, "Tl 6p": 1, "the rest": 3}, "shares_within_0.3_eV_of_the_conduction_band_bottom_percent": {"Pa 5f": 85, "Tl 6p": 10, "S 3p": 3, "the rest": 2}, "shares_of_the_highest_filled_state_percent": {"S 3p": 55, "Pa 5f": 26, "Tl 6s": 16, "Tl 6p": 1, "the rest": 2}, "shares_of_the_lowest_empty_state_percent": {"Pa 5f": 52, "Tl 6p": 32, "S 3p": 10, "the rest": 6}}, "structure": {"cell": {"a": 6.679, "b": 11.573, "c": 7.853, "beta": 106.41}, "sites": [["Tl", "2a", 0, 0, 0], ["Tl", "4g", 0, 0.332, 0], ["Mg", "4h", 0, 0.1666, 0.5], ["Pa", "2d", 0, 0.5, 0.5], ["S", "4i", 0.2317, 0, 0.6931], ["S", "8j", 0.2304, 0.3337, 0.6917]], "relaxed_in": "r²SCAN", "starting_structure": "a calculated one from the Alexandria database"}, "ground_state": {"method": "r²SCAN", "program": "our DFT code", "energy_above_hull_meV_per_atom": 0, "magnetic_order": "none"}, "notes_on_the_results": {"notes": ["Part of Tl 6p lies far down, among the s bands, which pull its lower mark down to −11.9 eV, and can pull its centre too, which comes out at −4.54 eV, so neither is given as a value.", "Part of Pa 6d lies far down, among the s bands, which pull its lower mark down to −12.1 eV, and can pull its centre too, which comes out at −4.64 eV, so neither is given as a value."]}, "run_times": {"this_property": ["Our DFT code, r²SCAN single point with density of states (12 atoms, 100 k-points, 800-point k-mesh for the density of states): 35 s on 16 vCPUs (Intel Xeon)."]}}